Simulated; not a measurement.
{"formula": "Sc3Co2ZnIn3", "space_group": "P-6", "property": "magnetic ground state among collinear orders", "method": {"name": "r²SCAN", "program": "dft", "known_error": "On metals of V to Ni other than oxides and halides in our tests, it told rightly whether a magnet has a net moment or is an antiferromagnet in 82 of 96, made strong magnets' net moments 14% too large on average, and gave moments to 13 of 22 that have no magnetic order. Its competing phases and elements may have used any of our builds. Put on one zero, their energies agreed within 0.13 meV per atom in nine of ten, but about one magnetic run in fifty ended in another state."}, "notes": ["The moments are spins alone, and a site's is that within a sphere whose radius is about 0.4 of its atom's shortest bond.", "A label such as Co1 counts that element's sites, in the structure's order.", "Moments that are too large can reverse the polarisation's sign, as they do in iron.", "r²SCAN puts the magnetic metals Cr, Fe and Co too low in energy beside many of their compounds, so one that has been made can seem unstable, most of all where that element is among its competing phases.", "In our tests r²SCAN made most magnetic metals' net moments too large, a few by over half. A weak moment can be several times too large, and even a large one may not be real."], "caution": "Some of these results are doubtful; see the notes after them.", "structure": {"cell": {"a": 7.516, "c": 3.359}, "sites": [["Sc", "3j", 0.0341, 0.4098, 0], ["Co", "1a", 0, 0, 0], ["Co", "1d", "1/3", "2/3", 0.5], ["Zn", "1f", "2/3", "1/3", 0.5], ["In", "3k", 0.2753, 0.2654, 0.5]], "relaxed_in": "r²SCAN", "starting_structure": "a calculated one, made by putting other elements into a structure from the Materials Project or the Crystallography Open Database and relaxing it with the learned potential PET-OMat"}, "values": {"magnetic_order": "ferrimagnetic", "kind_of_order_is_decided_in_this_method": false, "net_moment_μB_per_formula_unit": 0.77, "magnetisation_T": 0.055, "site_moments_μB": {"Sc": 0.12, "Co1": 1.13, "Co2": -1.05}, "spin_polarisation_at_fermi_level_percent": -20, "list_of_orders": [{"order": "the ground state's order (spins opposed in none of the Co1–Co1 pairs at 3.36 Å and all of the Co1–Co2 pairs at 4.65 Å)", "energy_meV_per_magnetic_atom": -7.6}, {"order": "spins opposed in none of the Co1–Co1 pairs at 3.36 Å and 2/3 of the Co1–Co2 pairs at 4.65 Å", "energy_meV_per_magnetic_atom": -3.1}, {"order": "spins opposed in none of the Co1–Co1 pairs at 3.36 Å and 1/3 of the Co1–Co2 pairs at 4.65 Å", "energy_meV_per_magnetic_atom": -1.8}, {"order": "parallel spins", "energy_meV_per_magnetic_atom": 0}, {"order": "spins opposed in all of the Co1–Co1 pairs at 3.36 Å and half of the Co1–Co2 pairs at 4.65 Å", "energy_meV_per_magnetic_atom": 61}]}, "ground_state": {"method": "r²SCAN", "program": "dft", "energy_above_hull_meV_per_atom": 37}, "notes_on_the_results": {"notes": ["By their coarse meshes of k-points, the list's energies can be several meV off.", "The polarisation is averaged over about 0.1 eV, and is negative since it favours the minority spin.", "The magnetic order is undecided, since the lowest states are too close to rank with confidence. One of them has opposed spins and no net moment, and the values are for another. Spins are parallel out to 3.36 Å, and opposed in all of the Co1–Co2 pairs at 4.65 Å and in all at 6.65 Å.", "This is the lowest state found from nine collinear starts. The list's distances and energies, per Co, are from rougher runs with fewer k-points, on the structure relaxed from parallel spins. With the two compared states relaxed and with the full k-points, this state lies 8.9 meV per Co below parallel spins. The list leaves out further states, from +0.1 up."]}}